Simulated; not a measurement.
{"formula": "Sc2Ga2Sn", "space_group": "P4/mbm", "property": "relaxed structure and formation energy", "method": {"name": "r²SCAN", "program": "dft", "known_error": "On alloys and other crystals with few anions or none in our tests, it missed measured formation enthalpies by 0.05 eV per atom and volumes by 1.5% on average. Its competing phases and elements may have used any of our builds. Put on one zero, their energies agreed within 0.13 meV per atom in nine of ten, but about one magnetic run in fifty ended in another state."}, "notes": ["A learned potential took the relaxation's first steps, and DFT finished it. No distortion of lower symmetry was looked for, except any that an order of spins or orbitals brings, so the crystal may be unstable against one.", "The values with spin–orbit coupling rest on a further run, with no atom moved. All the others leave it out.", "The hull is built from a list of measured and predicted phases of these elements, in the same method. Most of those were relaxed by a learned potential and then loosely by DFT, which in a few left the potential's cell as it was.", "In our tests the cohesive energies of 22 transition metals missed by 0.4 eV per atom on average, and a compound carries its elements' errors in proportion.", "The states at the Fermi level are averaged over about 0.1 eV.", "The formation energy is relative to hcp Sc (ferromagnetic in r²SCAN, unlike the real metal; the moments lower that metal by about 40 meV per Sc atom), α-Ga and grey Sn.", "Our list of phases has no other structure of this formula, so none was compared.", "r²SCAN puts grey tin, the reference for Sn, about 0.1 eV per atom too far below white tin, the metal (against the real difference in Mehl et al., arXiv:2010.07168). So a metal's formation energy can be about 0.1 eV too high for each Sn atom, as our fit to measured intermetallics also finds, with a wide scatter. That changes its energy above the hull only where elemental Sn is a competing phase."], "structure": {"cell": {"a": 6.951, "c": 4.11}, "sites": [["Sc", "4g", 0.1724, 0.6724, 0], ["Ga", "4h", 0.3761, 0.8761, 0.5], ["Sn", "2b", 0, 0, 0.5]], "relaxed_in": "r²SCAN", "before_relaxation": {"source": "a calculated one from the Alexandria database", "space_group": "P4/mbm", "cell": {"a": 7.029, "c": 4.095}, "sites": [["Sc", "4g", 0.1726, 0.6726, 0], ["Ga", "4h", 0.3757, 0.8757, 0.5], ["Sn", "2b", 0, 0, 0.5]]}}, "values": {"formation_energy_eV_per_atom": -0.618, "energy_above_hull_meV_per_atom": 35, "cohesive_energy_eV_per_atom": 4.02, "band_gap_eV": 0.0, "states_at_fermi_level_per_eV_per_atom": 0.35, "unenhanced_sommerfeld_coefficient_mJ_per_K2_per_mol_of_atoms": 0.82, "density_g_per_cm3": 5.82, "volume_Å3_per_atom": 19.86, "magnetic_order": "none", "formation_energy_with_spin_orbit_eV_per_atom": -0.618, "band_gap_with_spin_orbit_eV": 0.0, "states_at_fermi_level_with_spin_orbit_per_eV_per_atom": 0.35, "dimensions_of_bonding": 3, "is_polar": false, "nearest_neighbours_Å": {"Ga–Ga": 2.44, "Ga–Sn": 2.75, "Sc–Ga": 2.87}, "neighbours": {"Sc": "6 Ga (2 at 2.87 and 4 at 2.93 Å), 4 Sn at 3.29 Å and 5 Sc (1 at 3.39 and 4 at 3.64 Å)", "Ga": "1 Ga at 2.44 Å, 2 Sn at 2.75 Å and 6 Sc (2 at 2.87 and 4 at 2.93 Å)", "Sn": "4 Ga at 2.75 Å and 8 Sc at 3.29 Å [cuboctahedron]"}, "lowest_mixture_of_other_formulas": [{"formula": "ScGa2", "space_group": "Imma", "share_of_atoms": 0.6, "formation_energy_eV_per_atom": -0.624, "structure_is_from": "the Materials Project"}, {"formula": "ScSn", "space_group": "I4_1/amd", "share_of_atoms": 0.4, "formation_energy_eV_per_atom": -0.695, "structure_is_by_analogy": true}], "energy_above_that_mixture_meV_per_atom": 35}, "notes_on_the_results": {"notes": ["No lower state came from starting with parallel or opposed spins."]}, "run_times": {"relaxation_and_ground_state": ["The learned potential PET-MAD, first guess at the structure, which DFT may not use (10 atoms): 11 s on 4 vCPUs (AMD EPYC).", "r²SCAN single point, 9 runs (10 atoms): from 9 s (160 k-points, light settings) to 32 s (160 k-points, spin-polarised, light settings) on 4 vCPUs (AMD EPYC), summing to 2.5 min.", "r²SCAN single point, 3 runs (20 atoms, 96 k-points, spin-polarised, light settings): 9 to 12 s each on 16 vCPUs (AMD EPYC), summing to 31 s.", "r²SCAN relaxation (10 atoms, 180 k-points, 5 steps): 21 s on 4 vCPUs (AMD EPYC).", "r²SCAN single point with band energies (10 atoms, 216 k-points, bands at 115 k-points): 9 s on 16 vCPUs (AMD EPYC).", "r²SCAN single point with density of states (10 atoms, 108 k-points, 864-point k-mesh for the density of states): 22 s on 4 vCPUs (AMD EPYC).", "r²SCAN+SOC single point with density of states (10 atoms, 108 k-points, 864-point k-mesh for the density of states): 15 s on 16 vCPUs (AMD EPYC).", "Together these used 28 vCPU-minutes."]}}